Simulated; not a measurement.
{"formula": "CaSn5", "space_group": "Cmmm", "property": "orbital make-up of the electronic states", "method": {"name": "r²SCAN, with Löwdin's projections of the states", "program": "our DFT code", "known_error": "In our tests on 61 crystals, our DFT code and VASP agreed within 0.05 eV on a centre and 1 point on a share nine times in ten, but another choice of orbitals often changes a share by 10 to 60% of itself, and typically moves a centre by 0.1 eV, or by 0.3 for an early metal's d and 0.7 for a metal's p."}, "notes": ["Our DFT code projects the states on free atoms' orbitals, made orthogonal by Löwdin's method, and our own script averages over energy, so counts and shares are approximate.", "A shell's centre is the mean energy of the middle 80% of its filled states, over all its element's atoms, and its marks are the means around their 10% and 90% points. Its count includes its share of the bonds, so a formally empty shell has one too.", "Energies are from the Fermi level, and states are counted down to −17 eV. A shell may have gaps between its marks, so its centre is a mean and needn't be a level. Weight in a distant band can pull a mark far out, and the centre too.", "Densities of states are of both spins, and are converged to about 5%, except beside narrow peaks and in dips. Those at the Fermi level are averaged over about 0.1 eV, so beside a steep edge they take in its tail.", "The rest of the states lies in shells that aren't named, such as most elements' outer s, or in no orbital, as between the atoms. Most metals' empty p shells aren't projected on, so their neighbours' counts and shares take in part of that weight.", "The empty d shell of Ca is projected on for the shares, and not for the counts.", "The d shell of Ca is wide enough to take in part of the neighbours' states, so its weight at the Fermi level can be too high.", "These states are calculated without spin–orbit coupling, which would split Sn 5p.", "The remaining notes are on the crystal's structure and ground state.", "r²SCAN puts grey tin, the reference for Sn, about 0.1 eV per atom too far below white tin, the metal (against the real difference in Mehl et al., arXiv:2010.07168). So a metal's formation energy can be about 0.1 eV too high for each Sn atom, as our fit to measured intermetallics also finds, with a wide scatter. That changes its energy above the hull only where elemental Sn is a competing phase."], "structure": {"cell": {"a": 4.288, "b": 11.965, "c": 6.517}, "sites": [["Ca", "2a", 0, 0, 0], ["Sn", "2d", 0, 0, 0.5], ["Sn", "8n", 0, 0.3385, 0.2635]], "relaxed_in": "r²SCAN", "starting_structure": "a calculated one from the Alexandria database"}, "values": {"filled_shells": {"Sn 5s": {"electrons_per_atom": 1.6, "centre_eV": -6.86, "lower_mark_eV": -9.7, "upper_mark_eV": -2.4}, "Sn 5p": {"electrons_per_atom": 2.6, "centre_eV": -2.79, "lower_mark_eV": -7.7, "upper_mark_eV": -0.5}}, "states_at_the_fermi_level_per_eV_per_atom": 0.46, "mean_states_per_eV_per_atom_in_ranges_from_the_fermi_level": {"−1.5 to 0 eV": 0.51, "−0.3 to 0 eV": 0.58, "0 to 0.3 eV": 0.38, "0 to 1.5 eV": 0.46}, "shares_at_the_fermi_level_percent": {"Sn 5p": 73, "Ca 3d": 13, "Sn 5s": 11, "the rest": 3}, "states_at_the_fermi_level_per_eV_per_atom_of_its_element": {"Ca 3d": 0.35, "Sn 5s": 0.059, "Sn 5p": 0.41}}, "ground_state": {"method": "r²SCAN", "program": "our DFT code", "energy_above_hull_meV_per_atom": 127, "magnetic_order": "none"}, "notes_on_the_results": {"notes": ["Within 1.5 eV of the Fermi level the density of states, per eV and atom and averaged over about 0.1 eV, is highest (0.60) at −0.20 eV. Within 1.5 eV of the Fermi level it is lowest (0.36) at +0.25 eV.", "The remaining notes are on the crystal's structure and ground state.", "The crystal's relaxation began in space group C2/m with 6 atoms in the primitive cell, and ended within 0.03 Å of the higher symmetry of space group Cmmm."]}, "run_times": {"this_property": ["Our DFT code, r²SCAN single point with density of states, 2 runs (6 atoms, 486 k-points, 2,560-point k-mesh for the density of states): 46 to 56 s each on 16 vCPUs (Intel Xeon).", "Of these, the runs added for the analysis of the shells (methods run: r²SCAN) used 12 vCPU-minutes.", "Of these, the runs added for the analysis of the Fermi level (methods run: r²SCAN) used 15 vCPU-minutes.", "A calculation may also rest on runs that weren't added for it."]}}